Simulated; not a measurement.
{"formula": "Ra2NbVO6", "space_group": "I4/mmm", "property": "band gap", "method": {"name": "HSE06, without phonons or spin–orbit coupling, but for the values that name the coupling", "program": "dft", "known_error": "In our tests on seven magnetic oxides of Ti or V, HSE06's gap was 0.9 to 2.2 eV wider than the measured one."}, "notes": ["Whether the gap is direct is judged in the zone of the magnetic cell, which is twice as large as the crystal's primitive cell and folds its bands.", "HSE06 can hold up moments and open a false gap in a compound that is really a metal, as many with one d electron or a mixed valence are.", "That is with the moments along c, and is only an estimate, since a magnet's band edges may be other states in the two methods.", "The remaining notes are on the crystal's structure and ground state.", "Nearly all the compounds of Ra from which the hull is built are copies of like elements' compounds, so a missing competing phase is likelier than usual.", "r²SCAN+U can choose the wrong magnetic order, or give one to a crystal that really has none.", "With a U, an order of the d orbitals can distort a crystal far more than it really does."], "caution": "The crystal's structure or ground state is in some doubt; see the notes after the results.", "values": {"band_gap_eV": 1.87, "gap_type": "indirect", "least_direct_gap_eV": 1.92, "band_gap_with_spin_orbit_eV": 1.86, "sizes_of_the_largest_moments_within_atomic_spheres_μB": {"V": 1.55}}, "structure": {"cell": {"a": 5.756, "c": 8.354}, "sites": [["Ra", "4d", 0, 0.5, 0.25], ["Nb", "2a", 0, 0, 0], ["V", "2b", 0, 0, 0.5], ["O", "4e", 0, 0, 0.24], ["O", "8h", 0.2491, 0.2491, 0]], "relaxed_in": "r²SCAN+U (U = 1 eV on V)", "starting_structure": "a guess, made by putting other elements into another crystal's structure, with its cell estimated from like compounds, by learned potentials and a fit to DFT's volumes"}, "ground_state": {"method": "r²SCAN+U", "program": "dft", "energy_above_hull_meV_per_atom": 18, "band_gap_eV": 0.65, "band_gap_with_spin_orbit_eV": 0.64, "magnetic_order": "antiferromagnetic"}, "notes_on_the_results": {"notes": ["The gap with spin–orbit coupling is HSE06's, less the 0.01 eV that the coupling takes from the gap in r²SCAN+U on this structure.", "The remaining notes are on the crystal's structure and ground state.", "The crystal's relaxation began in space group Fm-3m with 10 atoms in the primitive cell, and didn't keep that symmetry.", "The lowest calculated mixture of competing phases rests on the fitted energy of V, with which that metal's compounds are usually off by 0.1 eV for each of its atoms, and seldom by over 0.3. Alloys and other metal-rich compounds of V are left out in r²SCAN+U, and one of them might lower the mixture.", "Against the structure on which the magnetic orders were first compared, the lowest one's relaxation strains the crystal by up to 1.8% and shifts atoms by up to 0.05 Å."]}, "run_times": {"this_property": ["HSE06 single point with band energies (20 atoms, 24 k-points, bands at 5 k-points, spin-polarised): 53 s on 32 vCPUs (Intel Xeon)."]}}